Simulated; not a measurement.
{"formula": "ThSc2", "space_group": "R-3m", "property": "orbital make-up of the electronic states", "method": {"name": "r²SCAN, with Löwdin's projections of the states", "program": "our DFT code", "known_error": "In our tests on 61 crystals, our DFT code and VASP agreed within 0.05 eV on a centre and 1 point on a share nine times in ten, but another choice of orbitals often changes a share by 10 to 60% of itself, and typically moves a centre by 0.1 eV, or by 0.3 for an early metal's d and 0.7 for a metal's p."}, "notes": ["Our DFT code projects the states on free atoms' orbitals, made orthogonal by Löwdin's method, and our own script averages over energy, so counts and shares are approximate.", "A shell's centre is the mean energy of the middle 80% of its filled states, over all its element's atoms, and its marks are the means around their 10% and 90% points. Its count includes its share of the bonds, so a formally empty shell has one too.", "Energies are from the Fermi level, and states are counted down to −12 eV, or −17 for Th 6d and Sc 3d. A shell may have gaps between its marks, so its centre is a mean and needn't be a level. Weight in a distant band can pull a mark far out, and the centre too.", "Densities of states are of both spins, and are converged to about 5%, except beside narrow peaks and in dips. Those at the Fermi level are averaged over about 0.1 eV, so beside a steep edge they take in its tail.", "The rest of the states lies in shells that aren't named, such as most elements' outer s, or in no orbital, as between the atoms. Most metals' empty p shells aren't projected on, so their neighbours' counts and shares take in part of that weight.", "The d shells of Th and Sc are wide enough to take in part of the neighbours' states, so their weight in the filled states and at the Fermi level can be too high.", "The f shell of Th is empty in the free atom, so its count is mixed in from other states, and its weight in the filled states and at the Fermi level depends much on the projection.", "These states are calculated without spin–orbit coupling, which would split Th 5f and Th 6d."], "structure": {"cell": {"a": 3.44, "c": 23.791}, "sites": [["Th", "3a", 0, 0, 0], ["Sc", "6c", 0, 0, 0.2207]], "relaxed_in": "r²SCAN", "starting_structure": "a calculated one, made by putting other elements into a structure from the Materials Project or the Crystallography Open Database and relaxing it with the learned potential PET-OMat"}, "values": {"filled_shells": {"Th 6d": {"electrons_per_atom": 3.3, "centre_eV": -1.56, "lower_mark_eV": -2.6, "upper_mark_eV": -0.4}, "Th 5f": {"electrons_per_atom": 0.5, "centre_eV": -0.71, "lower_mark_eV": -1.8, "upper_mark_eV": -0.1}, "Sc 3d": {"electrons_per_atom": 1.7, "centre_eV": -0.88, "lower_mark_eV": -2.1, "upper_mark_eV": -0.2}}, "states_at_the_fermi_level_per_eV_per_atom": 1.34, "mean_states_per_eV_per_atom_in_ranges_from_the_fermi_level": {"−1.5 to 0 eV": 1.23, "−0.3 to 0 eV": 1.25, "0 to 0.3 eV": 1.3, "0 to 1.5 eV": 1.53}, "shares_at_the_fermi_level_percent": {"Sc 3d": 57, "Th 6d": 20, "Th 5f": 10, "the rest": 13}, "states_at_the_fermi_level_per_eV_per_atom_of_its_element": {"Th 6d": 0.8, "Th 5f": 0.41, "Sc 3d": 1.15}}, "ground_state": {"method": "r²SCAN", "program": "our DFT code", "energy_above_hull_meV_per_atom": 31, "magnetic_order": "none"}, "notes_on_the_results": {"notes": ["Within 1.5 eV of the Fermi level the density of states, per eV and atom and averaged over about 0.1 eV, is highest (3.33) at the upper end of that range. Within 1.5 eV of the Fermi level it is lowest (0.91) at the lower end of that range."]}, "run_times": {"this_property": ["Our DFT code, r²SCAN single point with density of states (3 atoms, 12×12×12 k-mesh, 22×22×22 k-mesh for the density of states): 7 s on 16 vCPUs (AMD EPYC)."]}}